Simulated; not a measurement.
{"subject": "Diffusion of one Hf adatom on Rh(110)", "series": ["Adatoms on Rh(110), in which the adatom changes", "Hf adatoms on metals' fcc (110) faces, in which the substrate's metal changes"], "substrate": "The cell has Rh₈₄ and one adatom, in 10.69 × 11.34 Å at 90°, and is 23.5 Å high. It was cut from the fcc crystal (a = 3.780 Å in PBEsol), with close-packed rows along x, and its lowest 36 atoms are held. The clean slab was relaxed in each semilocal method, also from one random shake, which found nothing lower by over 0.02 eV. No other reconstruction was tried, whatever the real face does.", "method": {"PBEsol": "Plane-wave PAW in the DFT code, with a cutoff of 420 eV (the middle of a smooth one), 3 × 3 k-points centred on Γ, Gaussian smearing of 0.15 eV extrapolated to zero, and a dipole correction. Sites and saddles were run without spin, unless a test of each found a lower magnetic state. Each site and saddle is converged to 0.03 eV/Å on DFT's own forces, and each saddle's DFT curvature along its path is negative or nearly zero, unless a doubt says otherwise. Forces had an SCF tolerance of 1e-6 eV an atom, which is looser than the default. Each energy had the default, and the program's search for lower electronic states. In a magnetic slab that search keeps the order of the slab's moments.", "r²SCAN+rVV10": "Converged in the same way at its own lattice constant (+0.2%), with a cutoff of 450 eV. Its points began at PBEsol's, and it had no search of its own for other sites or paths.", "RPBE": "Converged in the same way at its own lattice constant (+1.9%), with a cutoff of 420 eV. Its points began at PBEsol's, and it had no search of its own for other sites or paths.", "search": "The learned potential PET-MAD-S v1.6.0, corrected to this case's 23 PBEsol points, proposed the structures. From 7 unlike places it found 1 site and traced 2 paths between sites, and 2 exchanges with one surface atom, of which DFT followed the lowest if it came within about 0.6 eV of the hops. Every energy here is DFT's, but which sites a saddle joins, and the stability of each point in other directions, rest on that corrected potential.", "left_out": "The energies have no zero-point or thermal part, and no spin–orbit coupling. The cell is neutral, and the surface has no defects but those named."}, "known_errors": ["Against 87 measured barriers on flat faces, mostly of metals, r²SCAN+rVV10's median error is 26% (0.08 eV), more often too high than too low, which misses our mark of 20%. Between cases that share an adatom or a substrate and differ by over 0.1 eV, it has the right order in 169 of 186 pairs, with a mean error of 47% of the mean difference. The measurements have errors too, and those of different laboratories sometimes differ severalfold. On the 67 that all three have, the median errors are 25% in r²SCAN+rVV10, 26% in PBEsol and 19% in RPBE.", "Against 26 measured adsorption energies of metal atoms, nearly all on metals, r²SCAN+rVV10's median error is 26% (0.53 eV; always guessing the measured median gives 15%), and it binds too strongly in 21. That misses our mark of 10%.", "A harder search from other starts, begun on another potential, was made for 24 random cases of this sort. It changed none of 31 barriers by over 0.03 eV, and 2 more had a value in only one of the searches. Rearranged structures are only met by chance, and it met one over 0.1 eV below the usual search's lowest in 1 of those cases. In one its lowest site was 1.6 eV (20%) higher.", "In 15 random cases on flat metals, two more layers with a finer k-mesh and more vacuum changed barriers by a mean of 0.01 eV (2% of their mean size) and at most 0.03 eV, and adsorption energies by a mean of 0.04 eV (1% or less of their mean size) and at most 0.14 eV. In 1 case the larger cell gave no barrier. In one more the two cells' lowest sites were unlike structures, 2.8 eV apart.", "In 11 random cases on flat metals, a wider cell changed barriers by a mean of 0.01 eV (3% of their mean size) and at most 0.07 eV, and adsorption energies by a mean of 0.04 eV (1% of their mean size) and at most 0.11 eV. In one more the two cells' lowest sites were unlike structures, 1.1 eV apart."], "meanings": "An adsorption energy is from the clean slab and the free atom, and is negative where the atom binds. A barrier for hopping is the highest saddle on the lowest route that was found from the adatom's lowest site to a copy of it, less that site's energy. A structure counts as rearranged, and not as a site, if an atom of the slab has left its place, or if the adatom lies over 2 Å below where it would touch the slab from above (by covalent radii). In an exchange the adatom takes a surface atom's place, and that atom becomes the adatom. Its barrier also counts from the lowest site.", "doubts": ["Some of these results are doubtful; see the notes after them."], "energies_eV": {"barrier for hopping, in the easiest direction": {"PBEsol": 0.301, "r²SCAN+rVV10": 0.245, "RPBE": 0.265}, "barrier for hopping, in any other direction": {"PBEsol": 1.818, "r²SCAN+rVV10": 1.796, "RPBE": 1.616}, "barrier for exchange with a surface atom": {"PBEsol": 0.48, "r²SCAN+rVV10": 0.343, "RPBE": 0.379}, "adsorption energy": {"PBEsol": -8.849, "r²SCAN+rVV10": -8.383, "RPBE": -7.438}, "adsorption energy in the rearranged structure": {"PBEsol": -9.282}}, "agreement_between_methods": ["The barrier for hopping spans 0.056 eV among these 3 methods, or 21% of their mean size.", "The adsorption energy spans 1.411 eV among these 3 methods, or 17% of their mean size.", "Of the easiest hop and exchange, the easiest hop is lower in PBEsol, r²SCAN+rVV10 and RPBE.", "They agree on the sign of each energy that more than one of them gives."], "rates_per_second": {"about": "At 25, 100, 250 and 400 °C, for crossing one copy of that saddle from the site that its barrier counts from, by transition-state theory with no tunnelling or recrossing. Every method takes PBEsol's prefactors, which treat the adatom alone, on a held slab, as a quantum harmonic oscillator. The prefactors haven't been checked against measurements, and an error of 0.1 eV in a barrier changes a rate 49-fold at 25 °C and 5.6-fold at 400 °C.", "hopping, in the easiest direction": {"prefactor": "1.2e12, 1.2e12, 1.2e12, 1.2e12 (from vibrations of 1.6, 2.7 and 4.4 THz at the site, and 4.0 and 4.1 THz across the saddle)", "PBEsol": "9.7e6, 1.0e8, 1.5e9, 6.6e9", "r²SCAN+rVV10": "8.5e7, 5.8e8, 5.2e9, 1.7e10", "RPBE": "3.9e7, 3.1e8, 3.3e9, 1.2e10", "fastest_over_slowest": "8.8, 5.7, 3.5, 2.6"}, "hopping, in any other direction": {"prefactor": "1.2e12, 1.2e12, 1.2e12, 1.2e12 (from vibrations of 1.6, 2.7 and 4.4 THz at the site, and 3.1 and 5.2 THz across the saddle)", "PBEsol": "2.2e-19, 3.4e-13, 3.7e-6, 3.0e-2", "r²SCAN+rVV10": "5.3e-19, 6.7e-13, 6.0e-6, 4.3e-2", "RPBE": "5.8e-16, 1.8e-10, 3.3e-4, 9.6e-1", "fastest_over_slowest": "2.6e3, 5.3e2, 88, 33"}, "exchange with a surface atom": {"prefactor": "1.2e12, 1.2e12, 1.2e12, 1.2e12 (assumed to be that for hopping in the easiest direction, so these rates may be tenfold off or more)", "PBEsol": "9.1e3, 3.9e5, 2.8e7, 3.0e8", "r²SCAN+rVV10": "1.9e6, 2.8e7, 5.9e8, 3.2e9", "RPBE": "4.6e5, 9.0e6, 2.6e8, 1.7e9", "fastest_over_slowest": "2.1e2, 71, 21, 11"}}, "routes_in_PBEsol": {"barrier for hopping, in the easiest direction": "The route runs along the close-packed rows. On the corrected potential the route has 1 move, of 2.7 Å, and advances by (2.7, 0.0) Å.", "barrier for hopping, in any other direction": "The route runs across the close-packed rows. On the corrected potential the route has 1 move, of 3.8 Å, and advances by (0.0, -3.8) Å.", "barrier for exchange with a surface atom": "On the corrected potential the Rh atom that is pushed out ends 4.7 Å from where the adatom was, across the close-packed rows."}, "sites_and_saddles_in_PBEsol": {"lowest site": {"place": "a hollow of the trough", "nearest_neighbours_A": "1 Rh at 2.51, 4 Rh at 2.61", "height_over_the_clean_slab's_outermost_atom_A": 1.27, "most_displaced_atom_of_the_slab": "Rh, by 0.07 Å", "adatom's_Bader_charge_e": 1.31, "adatom's_Hirshfeld_moment_muB": 0.0, "change_in_the_work_function_eV": -0.48, "atoms_around_the_adatom_A": "Hf 0.00 0.00 0.00; Rh 0.00 0.00 -2.51; Rh -1.35 -1.88 -1.20; Rh -1.35 1.88 -1.20; Rh 1.36 1.88 -1.20; Rh 1.36 -1.88 -1.20; Rh -2.68 0.00 -2.43; Rh 2.68 0.00 -2.43"}, "saddle of the hop in the easiest direction": {"energy_over_the_lowest_site_eV": 0.301, "place": "a long bridge, in the trough", "nearest_neighbours_A": "2 Rh at 2.38, 1 Rh at 2.64, 1 Rh at 2.65", "height_over_the_clean_slab's_outermost_atom_A": 1.14, "most_displaced_atom_of_the_slab": "Rh, by 0.25 Å", "adatom's_Bader_charge_e": 1.29, "adatom's_Hirshfeld_moment_muB": 0.0, "change_in_the_work_function_eV": -0.47, "adatom's_rough_share_of_the_motion_along_the_path": 0.91, "atoms_around_the_adatom_A": "Hf 0.00 0.00 0.00; Rh 0.01 -2.13 -1.07; Rh 0.01 2.13 -1.07; Rh -1.34 0.00 -2.27; Rh 1.36 0.00 -2.27; Rh -2.67 -1.92 -1.09; Rh -2.67 1.92 -1.09; Rh 2.69 -1.92 -1.09; Rh 2.69 1.92 -1.09; Rh 0.01 -1.90 -3.71; Rh 0.01 1.90 -3.71"}, "saddle of the hop in another direction": {"energy_over_the_lowest_site_eV": 1.818, "place": "a short bridge, on a row", "nearest_neighbours_A": "2 Rh at 2.30", "height_over_the_clean_slab's_outermost_atom_A": 1.84, "most_displaced_atom_of_the_slab": "Rh, by 0.12 Å", "adatom's_Bader_charge_e": 1.04, "adatom's_Hirshfeld_moment_muB": 0.0, "change_in_the_work_function_eV": -0.76, "adatom's_rough_share_of_the_motion_along_the_path": 0.97, "atoms_around_the_adatom_A": "Hf 0.00 0.00 0.00; Rh 1.44 0.00 -1.79; Rh -1.44 0.00 -1.79; Rh 0.00 -1.88 -3.02; Rh 0.00 1.88 -3.02; Rh 1.33 -3.78 -1.83; Rh -1.33 -3.78 -1.83; Rh 1.33 3.78 -1.83; Rh -1.33 3.78 -1.83; Rh 4.04 0.00 -1.84; Rh -4.04 0.00 -1.84"}, "saddle of the exchange": {"energy_over_the_lowest_site_eV": 0.48, "nearest_neighbours_A": "1 Rh at 2.39, 1 Rh at 2.51, 2 Rh at 2.56", "height_over_the_clean_slab's_outermost_atom_A": 0.92, "most_displaced_atom_of_the_slab": "Rh, by 0.95 Å, with its neighbours 1 Hf at 2.39, 2 Rh at 2.52 Å", "adatom's_Bader_charge_e": 1.35, "adatom's_Hirshfeld_moment_muB": 0.0, "change_in_the_work_function_eV": -0.28, "adatom's_rough_share_of_the_motion_along_the_path": 0.2, "atoms_around_the_adatom_A": "Hf 0.00 0.00 0.00; Rh 0.00 -2.35 -0.43; Rh 0.00 2.35 -0.88; Rh -1.36 0.34 -2.14; Rh 1.37 0.34 -2.14; Rh -2.60 -1.57 -0.88; Rh 2.61 -1.56 -0.88; Rh -2.67 2.25 -0.89; Rh 2.68 2.25 -0.89; Rh 0.00 -1.55 -3.44; Rh 0.00 2.25 -3.50"}, "end of the exchange": {"nearest_neighbours_A": "1 Rh at 2.59, 1 Rh at 2.65, 3 Rh at 2.72, 1 Rh at 2.74, 1 Rh at 2.78, 1 Rh at 2.80", "height_over_the_clean_slab's_outermost_atom_A": 0.24, "most_displaced_atom_of_the_slab": "Rh, by 2.71 Å, with its neighbours 1 Rh at 2.55, 1 Rh at 2.57, 1 Hf at 2.59, 1 Rh at 2.60, 1 Rh at 2.68 Å", "place": "in the place of the atom that it pushed out", "adatom's_Bader_charge_e": 1.55, "adatom's_Hirshfeld_moment_muB": 0.0, "change_in_the_work_function_eV": -0.19, "atoms_around_the_adatom_A": "Hf 0.00 0.00 0.00; Rh -1.51 -1.82 1.07; Rh 1.31 -1.81 -1.42; Rh 2.71 0.05 -0.22; Rh 1.30 1.92 -1.42; Rh -1.38 -1.82 -1.48; Rh -1.38 1.91 -1.40; Rh -0.04 0.06 -2.78; Rh -2.79 0.03 -0.19; Rh -0.05 -3.68 -0.19; Rh -0.04 3.83 -0.23; Rh 2.63 0.06 -2.80; Rh -2.72 0.06 -2.81"}}, "clean_surface": {"work_function_eV": {"PBEsol": 4.78, "r²SCAN+rVV10": 4.71, "RPBE": 4.5}, "top_layer's_d_band_centre_from_the_Fermi_level_eV": {"PBEsol": {"Rh": -1.75}}, "largest_Hirshfeld_moment_of_an_atom_muB": {"PBEsol": 0.0, "r²SCAN+rVV10": 0.97, "RPBE": 0.0}}, "free_atom": {"moment_muB": {"PBEsol": 2.0, "r²SCAN+rVV10": 2.0, "RPBE": 2.0}}, "notes_on_the_results": {"doubts": ["The search met a structure in which the atom has gone beneath the surface, or displaced or reacted with its atoms, and which is 0.43 eV lower in PBEsol. So any barriers are those of a metastable adatom. In PBEsol that structure is the exchange's end.", "The clean slab is magnetic in r²SCAN+rVV10 (up to 0.97 μB on an atom), but not in PBEsol and RPBE. That magnetism may be an error of the functional, which its values then carry."]}, "run_times": ["r²SCAN+rVV10 relaxation of a bulk metal in the DFT code (1 atoms): 9 s on 8 vCPUs (AMD EPYC).", "r²SCAN+rVV10 relaxation of a clean slab (84 atoms): 2,043 s on 16 vCPUs (AMD EPYC).", "PBEsol relaxation of a bulk metal in the DFT code (1 atoms): 8 s on 8 vCPUs (AMD EPYC).", "PBEsol relaxation of a clean slab, 2 runs (84 atoms): 88 to 456 s each on 16 vCPUs (AMD EPYC).", "search for sites and paths on the learned potential PET-MAD-S v1.6.0 (85 atoms): 311 s on 8 vCPUs (AMD EPYC).", "PBEsol single points that steer the search in the DFT code, 5 runs (85 atoms): 12 to 19 s each on one H100.", "search for sites and paths on the learned potential PET-MAD-S v1.6.0, corrected to the DFT points so far, 3 runs (85 atoms): 163 to 385 s each on 8 vCPUs (AMD EPYC, Intel Xeon).", "PBEsol points that settle a minimum, and its search for lower states, in the DFT code, 2 runs (85 atoms): 34 to 50 s each on one H100.", "PBEsol points that settle a saddle, and its search for lower states, in the DFT code, 3 runs (85 atoms): 42 to 69 s each on one H100.", "PBEsol single point of a clean slab, with the search for lower states, in the DFT code (84 atoms): 378 s on 16 vCPUs (AMD EPYC).", "PBEsol states of a free atom in the DFT code (1 atoms): 22 s on 8 vCPUs (AMD EPYC).", "PBEsol single points for the adatom's vibrations in the DFT code, 3 runs (85 atoms): 21 to 30 s each on one H100.", "r²SCAN+rVV10 single point of a clean slab, with the search for lower states, in the DFT code (84 atoms): 506 s on 16 vCPUs (AMD EPYC).", "r²SCAN+rVV10 states of a free atom in the DFT code (1 atoms): 61 s on 8 vCPUs (AMD EPYC).", "r²SCAN+rVV10 points that settle a minimum, and its search for lower states, in the DFT code (85 atoms): 48 s on one H100.", "r²SCAN+rVV10 points that settle a saddle, and its search for lower states, in the DFT code, 3 runs (85 atoms): 67 to 72 s each on one H100.", "RPBE relaxation of a bulk metal in the DFT code (1 atoms): 8 s on 8 vCPUs (AMD EPYC).", "RPBE relaxation of a clean slab, 2 runs (84 atoms): 84 to 387 s each on 16 vCPUs (AMD EPYC).", "RPBE single point of a clean slab, with the search for lower states, in the DFT code (84 atoms): 395 s on 16 vCPUs (AMD EPYC).", "RPBE states of a free atom in the DFT code (1 atoms): 27 s on 8 vCPUs (AMD EPYC).", "RPBE points that settle a minimum, and its search for lower states, in the DFT code (85 atoms): 46 s on one H100.", "RPBE points that settle a saddle, and its search for lower states, in the DFT code, 3 runs (85 atoms): 50 to 64 s each on one H100."]}